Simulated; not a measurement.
{"property": "capture of carriers at a defect's level", "host": "monoclinic HfO₂", "formula": "HfO2", "space_group": "P2_1/c", "defect": "F on a site of O next to Mg on a site of Hf", "symbol": "F_O–Mg_Hf", "level": "(0/-1)", "lies_on": "site 2 of O's 2 kinds (3 Hf at a mean 2.08 Å in the crystal)", "method": "Every value is calculated by DFT, and not measured, in our plane-wave PAW DFT code. Each is under its method's name: the screened hybrid HSE06; DD-r²SCAN, which is r²SCAN with a share of 1/ε∞ = 0.22 of unscreened exact exchange; the middle-range hybrid HISS; or plain r²SCAN, whose gap is too narrow. The cell has 144 sites, on r²SCAN's lattice, with one mean-value k-point and smooth cutoffs centred on 510 eV (HSE06 and HISS) and 570 eV (DD-r²SCAN and r²SCAN). Each charge's start came from a search of many sites, shapes and spins in r²SCAN and HSE06, on an earlier build. HSE06 relaxed those starts. To find two states that a downhill path joins, one charge's structure is then given the other charge and relaxed. Each method relaxed both states at those spins, and followed each along the line through the minima, with closed shells kept unpolarised. Lower electronic states were searched for at both minima's structures, and not at the other points. The points take a looser SCF tolerance than the default, which moved a test's energy by under 0.2 meV. Where the carrier leaves its orbital on the defect, the difference of the two curves is extended as a straight line. Levels have Kumagai and Oba's correction (Phys. Rev. B 89, 195205), and count from that method's own band edges. The ions beyond the cell are added, as a second vibration that a point charge displaces, to the relaxation energies, Huang–Rhys factors, light, barriers and cross-sections. Cross-sections follow Alkauskas, Yan and Van de Walle (Phys. Rev. B 90, 075202), on each method's anharmonic curves. All take HSE06's electron–phonon coupling with the bands within 26 meV of the edge, uncorrected for the cell's charge, and a point charge's Sommerfeld factor at HSE06's harmonic mean mass. That analysis is by our own code. There is no spin–orbit coupling, dispersion term, vibrational entropy or narrowing of the gap by vibrations.", "lab_check": {"result": "This kind missed most of the marks that were set before it was compared with measurements. Only its levels passed. The figures are HSE06's, mostly for Si, Ge and GaN, and no gate oxide or silicon nitride was checked.", "levels": "Passed in HSE06 and DD-r²SCAN, and missed in the other two. 55 of 57 were found, and missed by 0.13 eV on average (10% of the gap), and by up to 0.67. DD-r²SCAN's missed by 0.13, HISS's by 0.18 and r²SCAN's by 0.28. Differences within a host missed by 0.14 eV, which is 90% of their mean size, though those over 0.2 eV had the right sign in 93% of pairs. The only three in oxides (Ga₂O₃ and ZnO) were all about 0.4 eV too shallow (34 to 71% of their depth). HSE06's gaps of GaN and AlN are 8% too narrow, and the other hybrids' 5 to 16% too wide. Oxides' gaps may be further off.", "relaxation_energies": "Missed. 20 were too large by 0.17 eV on average (53% of the measured mean), as an offset and not a factor, and the other hybrids' were larger still. In GaN about 0.07 eV of that comes from how the measured ones are defined. Changes within a host were good to 28%, and those over 0.1 eV had the right sign in 96% of pairs. Ten phonon energies were 37% too low, largely as they leave out the ions beyond the cell.", "light": "Missed. All 16 energies were too low, by 0.45 eV on average (17%; DD-r²SCAN's missed by 12% and HISS's by 11%) and by up to 1.3 in ZnO, though changes over 0.2 eV within a host all had the right sign. Ten widths in GaN were within 11% on average, but their order was unreliable.", "cross_sections": "Missed badly. 30 of 44 got a value. The 16 that release under three times their relaxation energy were off by a median factor of 10, and by up to 10⁵. The other 14 were off by a median factor of about 6,000, and by up to 10¹⁰ or more, nearly all too low, as were all 7 at attractive centres.", "barriers": "Missed. The cross-sections' own had a value for only 11, which missed by 0.02 eV on average, or as much as their size. Of the 16 classical barriers on the curves, 8 were under 0.1 eV, and the rest were 0.12 to 2.3 eV. So a high barrier or a small cross-section here doesn't show that the real capture is slow."}, "known_error": "A random sample, of 69 levels of 25 defects, was repeated in HSE06 in a cell about twice as large, at one k-point. In gaps over 2 eV the levels moved by 0.3% of the gap on average, the relaxation energies by 1.5% of their mean and the barriers by 5% of theirs. In narrower gaps those were 1.3%, 7% and 27%, the last mostly in a few cases. Cross-sections typically moved under twofold, but at worst by over 10⁵ (in Ge). By the later, fuller set of those repeats, about one in nine distances between the minima, and one in seven Huang–Rhys factors, moved by 10% or more. Searching 26 crossings in all coordinates changed their barriers by about 20% of their mean, and lowered 5 by over 0.1 eV. In a small cell, VASP's HSE06 repeated 172 sums of the two relaxation energies to 0.3% of their mean in the wider gaps, and to 0.5% in the narrower. In one more it ended in another electronic state, and was 55% higher. A barrier that rests on an extended curve is rough. Searching 61 defects again, with three times the random moves, found a lower state at 7 of their 183 stable charges (4%).", "definitions": "Q is the mass-weighted distance along the straight line from the higher charge's minimum (x = 0) to the lower's (x = 1). A charge's relaxation energy is its energy at the other's structure above its own minimum. Its phonon energy is from the cell's curvature along Q about that minimum, and its Huang–Rhys factor counts the phonons in its relaxation. A barrier on the curves is the least classical energy at which the two states meet, with the carrier at its band's edge. Tunnelling or a crossing off the line can make a real activation energy far lower, and a repulsive centre's field adds to it. Marcus's is (released − λ)²/4λ, for the mean relaxation energy λ, where the two are within twofold. A capture is inverted if it releases more than the final charge's relaxation energy. Light's energies are vertical ones, between the level and that band's edge. They're given where they lie in the gap and both charges keep the carrier on the defect, and don't show that it glows. A width is at half height, for a Gaussian. It takes one vibration along the line for all those in the cell, and so is narrower than they would give wherever soft and stiff ones both take part. A cross-section is for direct capture by many phonons alone, into one final structure, and is the coefficient over √(3kT/m), with the density-of-states mass. It leaves out capture through excited or hydrogen-like states, other vibrations, Auger capture and light, so a real one can be far larger. The carrier is taken to be in its band, though many oxides trap holes by themselves. A host's atom between the sites, with an empty site beside it, has sometimes just swung aside by about 1 Å, with its bonds whole. A small v is a vacancy.", "notes_with_values_in_HSE06_unless_they_name_another_method": ["In this host HSE06 traps a hole with no defect, about 0.11 eV from its band's edge. So a defect binds one only by as much as its level is deeper than that.", "Some of these results are doubtful; see the notes after them."], "band_gap_eV": {"HSE06": 5.72, "DD-r²SCAN": 6.58, "HISS": 6.58, "r²SCAN": 4.59}, "level_above_valence_band_eV": {"HSE06": 0.68, "DD-r²SCAN": 1.19, "HISS": 1.26}, "distance_between_the_minima_u½Å": {"HSE06": 2.86, "DD-r²SCAN": 2.95, "HISS": 3.02}, "longest_move_of_an_atom_Å": {"HSE06": 0.18, "DD-r²SCAN": 0.19, "HISS": 0.2}, "part_of_each_relaxation_energy_from_ions_beyond_the_cell_eV": 0.28, "states": [{"charge": 0, "net_spin_μB": 1, "structure_in_HSE06": "One Mg lies on a 7-fold site of Hf, with 6 O at 2.08 to 2.31 Å and 1 F at 2.18 Å. One F lies on a 3-fold site of O, with 2 Hf at 2.14 to 2.25 Å, 1 Mg at 2.18 Å and 5 O at 2.55 to 2.76 Å. Those two atoms are 2.18 Å apart.", "relaxation_is_a_rough_one_from_an_extended_curve_in": "HSE06, DD-r²SCAN and HISS", "relaxation_energy_eV": {"HSE06": 1.21, "DD-r²SCAN": 1.28, "HISS": 1.51}, "phonon_energy_meV": {"HSE06": 31, "DD-r²SCAN": 32, "HISS": 33}, "Huang_Rhys_factor": {"HSE06": 33.0, "DD-r²SCAN": 34.0, "HISS": 40.0}}, {"charge": -1, "net_spin_μB": 0, "structure_in_HSE06": "One Mg lies on a 7-fold site of Hf, with 6 O at 2.01 to 2.48 Å and 1 F at 2.20 Å. One F lies on a 3-fold site of O, with 2 Hf at 2.13 to 2.23 Å, 1 Mg at 2.20 Å and 3 O at 2.54 to 2.75 Å. Those two atoms are 2.20 Å apart.", "relaxation_energy_eV": {"HSE06": 1.44, "DD-r²SCAN": 1.53, "HISS": 1.61}, "phonon_energy_meV": {"HSE06": 36, "DD-r²SCAN": 37, "HISS": 37}, "Huang_Rhys_factor": {"HSE06": 35.0, "DD-r²SCAN": 37.0, "HISS": 39.0}}], "electron_capture": {"reaction": "F_O–Mg_Hf(0) + e⁻ → F_O–Mg_Hf(-1)", "centre": "neutral", "energy_released_eV": {"HSE06": 5.04, "DD-r²SCAN": 5.39, "HISS": 5.31}, "barrier_on_the_curves_eV": {"DD-r²SCAN": "over 2.5"}, "Marcus's_barrier_eV": {"HSE06": "over 2.5", "DD-r²SCAN": "over 2.5", "HISS": 2.26}, "emitted_light_eV": {"HSE06": 3.6, "DD-r²SCAN": 3.86, "HISS": 3.7}, "its_width_at_0_K_eV": {"HSE06": 0.59, "DD-r²SCAN": 0.6, "HISS": 0.61}, "doubts_on_the_cross_section": "In HSE06 the capture releases over three times its relaxation energy, where one vibration gives far too little, and other routes usually take over.", "direct_multiphonon_cross_section_at_300_K_cm²": {"HSE06": "under 1e-24", "DD-r²SCAN": "under 1e-24", "HISS": "under 1e-24"}, "in_HSE06": {"coupling_eV_per_u½Å": 0.01, "coupling_taken_at": "F_O–Mg_Hf(0)", "Sommerfeld_factor_at_300_K": 1.0}}, "hole_capture": {"reaction": "F_O–Mg_Hf(-1) + h⁺ → F_O–Mg_Hf(0)", "centre": "attractive", "energy_released_eV": {"HSE06": 0.68, "DD-r²SCAN": 1.19, "HISS": 1.26}, "barrier_rests_on_an_extended_curve_in": "HSE06, DD-r²SCAN and HISS", "barrier_on_the_curves_eV": {"HSE06": 0.06, "DD-r²SCAN": 0.0, "HISS": 0.01}, "Marcus's_barrier_eV": {"HSE06": 0.08, "DD-r²SCAN": 0.01, "HISS": 0.01}, "absorbed_light_that_frees_the_carrier_eV": {"HSE06": 2.12, "DD-r²SCAN": 2.72, "HISS": 2.88}, "doubts_on_the_cross_section": "A value over 1.4e-14 cm² passes what s-wave scattering allows at 300 K, so it only shows that the capture is very fast.", "direct_multiphonon_cross_section_at_300_K_cm²": {"HSE06": 1.4e-13, "DD-r²SCAN": 1.5e-12, "HISS": 9.7e-13}, "its_range_among_the_hybrids_in_decades": 1.0, "in_HSE06": {"coupling_eV_per_u½Å": 0.058, "coupling_taken_at": "F_O–Mg_Hf(0)", "Sommerfeld_factor_at_300_K": 15.0, "coefficient_at_300_K_cm³_per_s": 9.4e-07, "cross_section_cm²": {"150 K": 1.6e-13, "450 K": 1.4e-13}, "its_activation_energy_near_300_K_eV": 0.0}}, "agreement_between_methods": {"the_level_lies": {"in the gap's lower half": "HSE06, DD-r²SCAN and HISS"}, "the_lower_barrier_on_the_curves_is": {"the hole's": "HSE06, DD-r²SCAN and HISS"}, "the_electron's_capture_is": {"inverted": "HSE06, DD-r²SCAN and HISS"}, "the_hole's_capture_is": {"not inverted": "HSE06, DD-r²SCAN and HISS"}, "range_of_λ_among_the_hybrids_as_percent_of_its_mean": 16}, "atoms_in_HSE06": {"orbital_that_takes_the_carrier": "By Löwdin's projections at x = 0.5 and one k-point, which can make like atoms differ, it has 64% on O1 (mostly p), 7% on O9 (mostly p) and 7% on O10 (mostly p), and 5% on the half of the atoms that is furthest from the defect.", "bonds_and_near_distances_that_change_most_Å_from_0_to_-1": ["Hf4–O1 2.169 → 1.976", "Hf3–O1 2.239 → 2.067", "O6–Mg1 2.312 → 2.482", "O12–Hf4 2.138 → 2.295", "O2–Mg1 2.112 → 2.237", "Hf3–O11 2.100 → 2.184"], "columns": "atom | place at x = 0, in Å from the defect's middle | move to x = 1, in Å | moments at x = 0 and 1, in μB | Bader charges likewise", "nearest_atoms": ["Mg1 | -0.69 -0.75 0.39 | 0.14 -0.10 0.03 | 0.01 0.00 | 1.78 1.78", "F1 | 0.69 0.75 -0.39 | -0.02 0.05 0.00 | 0.01 0.00 | -0.83 -0.83", "O1 | 1.10 -1.80 0.56 | 0.13 0.02 0.03 | 0.81 0.00 | -0.85 -1.40", "O2 | -2.16 0.44 1.32 | 0.01 -0.01 -0.01 | 0.00 0.00 | -1.45 -1.44", "O3 | -1.66 -2.28 1.52 | 0.00 -0.01 0.01 | 0.01 0.00 | -1.43 -1.43", "Hf1 | 2.44 1.94 -0.12 | 0.00 0.00 0.00 | 0.00 0.00 | 2.78 2.78", "O4 | -1.23 -2.18 -1.13 | 0.01 0.00 0.00 | 0.00 0.00 | -1.43 -1.43", "O5 | 0.24 0.00 2.20 | 0.00 0.00 0.01 | 0.01 0.00 | -1.38 -1.38", "Hf2 | -0.15 1.48 -2.35 | 0.00 0.01 0.00 | 0.00 0.00 | 2.78 2.78", "O6 | -1.64 0.41 -1.36 | -0.01 0.01 -0.03 | 0.00 0.00 | -1.42 -1.41", "O7 | 1.60 2.54 -1.97 | 0.01 0.00 -0.01 | 0.00 0.00 | -1.37 -1.37", "O8 | 1.07 -0.02 -3.01 | 0.00 0.00 0.01 | 0.00 0.00 | -1.36 -1.36", "Hf3 | 1.90 -1.06 2.52 | -0.02 -0.05 -0.08 | 0.01 0.00 | 2.76 2.76", "O9 | 0.76 -2.63 3.14 | -0.02 0.00 0.07 | 0.04 0.00 | -1.35 -1.37", "O10 | 0.64 -4.31 -0.36 | 0.00 -0.06 -0.05 | 0.04 0.00 | -1.34 -1.36", "Hf4 | 2.43 -3.35 -0.17 | -0.08 0.10 0.05 | 0.01 0.00 | 2.77 2.75", "O11 | 2.59 0.36 3.90 | 0.01 -0.01 -0.01 | 0.00 0.00 | -1.41 -1.41", "O12 | 3.45 -4.82 -1.33 | 0.01 -0.01 0.00 | 0.00 0.00 | -1.41 -1.41"]}, "curves_in_HSE06": {"columns": "x | Q in u½Å | the cell's energy in eV above its own minimum, of F_O–Mg_Hf(0) | of F_O–Mg_Hf(-1). Brackets mark a point that the curve leaves out, as one charge's electrons are changing their state there or before it, and a dash one that wasn't obtained.", "points": ["-1.62 | -4.62 | 2.607 | 6.959", "-1.19 | -3.40 | 1.403 | 5.006", "-0.78 | -2.24 | 0.602 | 3.415", "-0.39 | -1.11 | 0.147 | 2.143", "0.00 | 0.00 | 0.000 | 1.154", "0.25 | 0.71 | 0.059 | 0.667", "0.50 | 1.43 | 0.224 | 0.305", "0.75 | 2.14 | (0.441) | 0.079", "1.00 | 2.86 | (0.534) | 0.000", "1.34 | 3.82 | (0.686) | 0.153", "1.66 | 4.75 | (1.128) | 0.617", "1.98 | 5.66 | (1.904) | 1.418", "2.30 | 6.57 | (3.079) | 2.621"]}, "host_crystal": {"primitive_cell_Å": ["5.1136 0.0000 -0.0068", "0.0000 5.1816 0.0000", "-0.8647 0.0000 5.2237"], "supercell_matrix": [[-1, 2, -1], [1, 2, 1], [2, -1, -1]], "nearest_image_Å": 12.4, "means_over_directions_in_r²SCAN": {"optical_permittivity": 4.55, "static_permittivity": 17.6, "mean_longitudinal_optical_phonon_meV": 83}, "masses_of_one_band_and_valley_in_HSE06": {"electron": {"density_of_states": 1.6, "harmonic_mean": 1.3}, "hole": {"density_of_states": 3.1, "harmonic_mean": 2.7}}}, "notes_on_the_results": {"notes_with_values_in_HSE06_unless_they_name_another_method": ["This F_O–Mg_Hf(0) lies 0.08 eV above the lowest that was found at that charge, and so is metastable. The level between the two charges' lowest states is at 0.77 eV from the valence band's edge.", "F_O–Mg_Hf(0) is never the lowest charge (a negative U), by at least 0.32 eV: +1 and -1 are equal at 1.09 eV from the valence band's edge.", "In r²SCAN a carrier spread over the cell on relaxing, so there are no values."]}, "run_times": ["HSE06 relaxation and search for lower electronic states in our DFT code, 4 runs (144 atoms): 30 to 60 s each on one H100.", "HSE06 in our DFT code: both charges' relaxations, the points of both curves, and the searches for lower electronic states (144 atoms): 277 s on one H100.", "HSE06 relaxation of the perfect supercell, and band edges in the primitive cell, in our DFT code (144 atoms): 19 s on one H200.", "HSE06 electron–phonon couplings with the band edges in our DFT code (144 atoms): 141 s on one H100.", "DD-r²SCAN in our DFT code: both charges' relaxations, the points of both curves, and the searches for lower electronic states (144 atoms): 362 s on one H100.", "DD-r²SCAN relaxation of the perfect supercell, and band edges in the primitive cell, in our DFT code (144 atoms): 26 s on one H200.", "HISS in our DFT code: both charges' relaxations, the points of both curves, and the searches for lower electronic states (144 atoms): 344 s on one H100.", "HISS relaxation of the perfect supercell, and band edges in the primitive cell, in our DFT code (144 atoms): 49 s on one H200.", "r²SCAN in our DFT code: both charges' relaxations, the points of both curves, and the searches for lower electronic states (144 atoms): 1,409 s on 32 vCPUs (AMD EPYC 9755).", "r²SCAN relaxation of the perfect supercell, and band edges in the primitive cell, in our DFT code (144 atoms): 21 s on 32 vCPUs (AMD EPYC)."]}